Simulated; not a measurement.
{"formula": "MoOF2", "space_group": "Immm", "property": "relaxed structure and formation energy", "method": {"name": "r²SCAN+U+rVV10 (U = 2.7 eV on Mo)", "program": "our DFT code", "known_error": "On oxides and halides with a U in our tests, it missed measured formation enthalpies by 0.03 eV per atom and volumes by 2% on average; but in 131 F-rich crystals, r²SCAN+rVV10, mostly without a U, made every volume smaller than the measured one, by 6% on average. Its competing phases and elements may have used any of our builds. Put on one zero, their energies agreed within 0.13 meV per atom in nine of ten, but about one magnetic run in fifty ended in another state."}, "notes": ["A learned potential took the relaxation's first steps, and DFT finished it. No distortion of lower symmetry was looked for, except any that an order of spins or orbitals brings, so the crystal may be unstable against one.", "The hull is built from a list of measured and predicted phases of these elements, in the same method. Most of those were relaxed by a learned potential and then loosely by DFT, which in a few left the potential's cell as it was.", "The energies of the metals with a U, and of O₂, F₂ and Cl₂, each have a shift that is fitted to measured formation enthalpies.", "In our tests on fluorides of Cr and Co, the method favoured the metal's higher valence by about 0.2 eV per metal atom, which bears on the energy above the hull.", "The states at the Fermi level are averaged over about 0.1 eV.", "The formation energy is relative to Mo's fitted energy, O₂'s fitted energy and F₂'s fitted energy.", "In r²SCAN+U, our DFT code puts Mo₂O₃, of which our lists have no measured sample, 0.2 eV per Mo below a mixture of Mo and MoO₂, with the metal at its fitted energy. VASP, whose U acts on other orbitals, puts it 0.1 eV above. So the energy of a reaction in which trivalent Mo changes its valence is unsure by a few tenths of an eV per Mo, which can bear on the energy above the hull.", "r²SCAN+U+rVV10 can choose the wrong magnetic order, or give one to a crystal that really has none."], "caution": "Some of these results are doubtful; see the notes after them.", "values": {"formation_energy_eV_per_atom": -2.406, "energy_above_hull_meV_per_atom": 86, "band_gap_eV": 0.0, "states_at_fermi_level_per_eV_per_atom": 0.1, "unenhanced_sommerfeld_coefficient_mJ_per_K2_per_mol_of_atoms": 0.24, "density_g_per_cm3": 4.81, "volume_Å3_per_atom": 12.95, "magnetic_order": "antiferromagnetic", "kind_of_order_is_decided_in_this_method": false, "net_moment_μB_per_formula_unit": 0.0, "dimensions_of_bonding": 2, "is_polar": false, "nearest_neighbours_Å": {"Mo–O": 1.89, "Mo–F": 2.07}, "neighbours": {"Mo": "2 O at 1.89 Å and 4 F at 2.07 Å [MoO₂F₄ octahedron, angles 75 to 105°]", "O": "2 Mo at 1.89 Å (180° apart)", "F": "2 Mo at 2.07 Å (105° apart)"}, "shortest_distances_of_other_pairs_Å": {"Mo–Mo": 3.27}, "lowest_mixture_of_other_formulas": [{"formula": "MoF3", "space_group": "R-3c", "share_of_atoms": 0.5, "formation_energy_eV_per_atom": -2.793, "structure_is_from": "the Materials Project"}, {"formula": "MoO2F2", "space_group": "Cmcm", "share_of_atoms": 0.312, "formation_energy_eV_per_atom": -2.265, "structure_is_from": "OQMD"}, {"formula": "MoO2", "space_group": "P4_2/mnm", "share_of_atoms": 0.188, "formation_energy_eV_per_atom": -2.067, "structure_is_from": "the Materials Project"}], "energy_above_that_mixture_meV_per_atom": 86}, "structure": {"cell": {"a": 3.274, "b": 3.778, "c": 8.376}, "sites": [["Mo", "2a", 0, 0, 0], ["O", "2d", 0.5, 0, 0.5], ["F", "4j", 0.5, 0, 0.1511]], "relaxed_in": "r²SCAN+U+rVV10 (U = 2.7 eV on Mo)", "before_relaxation": {"source": "a calculated one from the Open Quantum Materials Database", "space_group": "C2/m", "cell": {"a": 9.484, "b": 3.737, "c": 5.672, "beta": 108.49}, "sites": [["Mo", "4i", 0, 0, 0.2216], ["O", "4i", 0.4997, 0, 0.7625], ["F", "4i", 0.1502, 0, 0.5786], ["F", "4i", 0.1787, 0, 0.0955]]}}, "notes_on_the_results": {"notes": ["The crystal's relaxation began in space group C2/m with 8 atoms in the primitive cell, and ended within 0.03 Å of the higher symmetry of space group Immm.", "Through its 2 O and 4 F, Mo shares edges with 2 Mo, and corners with 2 Mo (Mo–O–Mo 180°).", "The strongest bonds, judged by their lengths, form layers, and the shortest contact between those is O–F at 2.92 Å.", "Another structure of this formula, one from our own calculations in space group Pbam, lies 7 meV per atom below the crystal. That structure has a formation energy of −2.412 eV per atom and 15.6 Å³ per atom, and is listed with 8 atoms in its primitive cell. On its own mesh of k-points, that structure's gap is 0.8 eV in r²SCAN+U+rVV10 (a full calculation may find another magnetic order, and a gap that differs by about 1 eV).", "The magnetic order is undecided, since the states that were compared may fill their orbitals differently.", "Occupations of the d shells' natural orbitals, out of 1 for each spin, with U = 2.7 eV on Mo: Mo, majority 0.98, 0.74 × 2, 0.35, 0.23 and minority 0.31, 0.21, 0.18, 0.17, 0.08.", "The electrons with a U may settle in several states, and this is the lowest that a search found in this cell.", "A U works against bonds between atoms of Mo or W, and favours moments in their place. In our tests the U stretched the Mo–Mo pairs of four halides 0.6 to 0.7 Å beyond their measured lengths, which r²SCAN alone missed by 0.2 to 0.3. It stretched two other crystals' by 0.2, and left several as they were. In this crystal, atoms of Mo or W have moments, and their polyhedra share edges or faces. Not all such neighbours really bond. But if these do, their moments, their couplings and the gap may be false, and a form with shorter bonds may be more stable. An oxide may also seem much more stable than it is: of 36 with such moments, the U lowered the energy above the hull in 28, and by over 100 meV per atom in 11.", "The crystal comes out as a metal with its U, which suits insulators: a U favours moments, and an order of charges or orbitals that would open a gap can be missed."]}, "run_times": {"relaxation_and_ground_state": ["The learned potential PET-MAD, first guess at the structure, which DFT may not use (8 atoms): 12 s on 4 vCPUs (AMD EPYC).", "Our DFT code, r²SCAN+U+rVV10 single point, 9 runs: from 9 s (8 atoms, 288 k-points, light settings) to 21 s (16 atoms, 32 k-points, spin-polarised, light settings) on 4 vCPUs (AMD EPYC), summing to 2.4 min.", "Our DFT code, r²SCAN+U+rVV10 single point, 17 runs (spin-polarised): from 7 s (8 atoms, 300 k-points, light settings) to 49 s (16 atoms, 144 k-points, light settings) on 16 vCPUs (AMD EPYC), summing to 4.8 min.", "Our DFT code, r²SCAN+U+rVV10 search for the lowest filling of the orbitals, 2 runs (spin-polarised, light settings): 2.5 min (16 atoms, 12 k-points) and 2.9 min (8 atoms, 30 k-points) on 4 vCPUs (AMD EPYC).", "Our DFT code, r²SCAN+U+rVV10 relaxation, 19 runs (spin-polarised): from 23 s (16 atoms, 200 k-points, 6 steps) to 2.8 min (32 atoms, 108 k-points, 8 steps) on 16 vCPUs (AMD EPYC), summing to 24 min.", "Our DFT code, r²SCAN+U+rVV10 single point, 2 runs (spin-polarised, light settings): 24 s (16 atoms, 144 k-points) and 89 s (8 atoms, 288 k-points) on 16 vCPUs (AMD EPYC).", "Our DFT code, r²SCAN+U+rVV10 single point with band energies (8 atoms, 858 k-points, bands at 568 k-points, spin-polarised): 17 s on 16 vCPUs (AMD EPYC).", "Together these used 8.8 vCPU-hours."]}}